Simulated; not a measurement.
{"property": "binding energies and charge levels of a defect pair", "host": "β-Si₃N₄", "formula": "Si3N4", "space_group": "P6_3/m", "defect": "Al on a site of Si next to Al on a site of Si", "symbol": "Al_Si–Al_Si", "method": "The defects' values and the gaps are calculated by DFT, and not measured. The main ones are the hybrid HSE06's, with PBE0's and r²SCAN's beside them where those were obtained. The program is the DFT code, a plane-wave PAW code, at 420 eV, with one mean-value k-point in each supercell. In every functional the cell is held at r²SCAN's lattice, and the host's sites and the distances between them are r²SCAN's. At each charge r²SCAN relaxed many starts in the small cell (sites, bonds made or broken, spins and random moves), and the best of those in the main cell. HSE06 then relaxed the best few at the charges that might be stable, with further starts where a carrier might settle on one atom. PBE0, whose gap is wider, relaxed HSE06's lowest states again. Charged cells have Kumagai and Oba's correction (Phys. Rev. B 89, 195205), by our own code, with the static permittivity. Band edges are the perfect crystal's in the same functional, a hybrid's from a coarse mesh plus r²SCAN's change to a fine one, and they aren't shifted to the measured gap. As a check of the size, r²SCAN's lowest structures were relaxed again in the large cell. There is no spin–orbit coupling, dispersion term or vibrational energy. Each run's spin is collinear and fixed. Open shells with no net spin were tried only on dangling bonds in a covalent crystal, or where some moments had turned over by themselves. Holes on separate anions were mostly tried only with parallel spins, so their net spin is undecided.", "known_error": "Against 60 measured levels of pairs, most of them in Si and none a deep one in an oxide, this method's HSE06 missed by 0.09 eV on average and by at most 0.42, so close levels or spins may be in the wrong order, and 14 of the 60 came out metastable or at or beyond a band's edge. Against 18 measured binding energies HSE06 missed by 0.21 eV on average and by at most 0.74, nearly always binding too strongly. Other functionals' values weren't checked against measurements. Levels in wide-gap oxides and nitrides are probably less sure, since they move with the share of exact exchange. The large cell moved about 95% of r²SCAN's levels and bindings by 0.09 eV or less, though it tends to move a layered host's further. Searching 61 defects again, with three times the random moves, found a lower state in HSE06 for 5 of them, by 0.2 to 0.5 eV, and at 7 of 183 stable charges.", "definitions": "The two parts are nearest neighbours of their kinds of site, and an interstitial lies beside its partner or on an atom beside it. A binding energy is the separate parts' energy less the pair's, so it's positive where they attract. At a fixed charge the parts share it in the cheapest way that their counted states allow, which may leave a hole (h⁺) or an electron (e⁻) to the crystal. At a given Fermi level each has its own stable charge, and electrons come and go at that level. A neutral defect is the lowest of its neutral state and its charged ones with their carriers given to the crystal, at the band's edge or self-trapped. Each charge has the lowest sites, shape and spin that were found for it, so a level may join states on unlike sites. Levels are thermodynamic. Stable charges, structures and unlabelled values are HSE06's. A level at or just beyond an edge is of a localised state, and may lie inside the real gap, above all where HSE06's is too narrow. Another functional's values are for the same charges, from its own valence band, and may lie outside its own gap. They're left out where no such state was obtained in it, or its lowest isn't counted. A state isn't counted if a carrier has over 30% of its weight spread on the far half of the atoms, so shallow, hydrogen-like levels are missing, and such a donor or acceptor shows as charged across the gap. Nor is one in which the host breaks down at an extreme charge, by joining its anions with more holes than the parts bring or by further atoms leaving their sites, though most that have a milder charge's shape do count, as do most pairs with v_O at +2. Such states weren't searched in full. A state's energy is its cell's less the perfect cell's, with its electrons exchanged at the valence band's top and no reservoir for its atoms. Its nearest atoms are in Å from its middle. An atom's moment is the spin in its share of the cell, which can be a neighbour's dangling bond's. A small v is a vacancy.", "notes_with_values_in_HSE06_unless_they_name_another_method": [], "band_gap_eV": {"HSE06": 5.78, "PBE0": 6.54, "r2SCAN": 4.99}, "binding_energies": {"at_fixed_charge": [{"reaction": "Al_Si(0) + Al_Si(0) → Al_Si–Al_Si(0)", "binding_eV": {"HSE06": 0.2, "PBE0": 0.21}}, {"reaction": "Al_Si(-1) + Al_Si(0) → Al_Si–Al_Si(-1)", "binding_eV": {"HSE06": 0.27, "PBE0": 0.27, "r2SCAN": 0.16, "r2SCAN_in_the_large_cell": 0.17}}, {"reaction": "Al_Si(-1) + Al_Si(-1) → Al_Si–Al_Si(-2)", "binding_eV": {"HSE06": -0.74, "PBE0": -0.74, "r2SCAN": -0.73, "r2SCAN_in_the_large_cell": -0.74}}], "by_fermi_level_in_HSE06": [{"fermi_level": "the valence band's top", "reaction": "Al_Si(0) + Al_Si(0) → Al_Si–Al_Si(0)", "binding_eV": {"HSE06": 0.2}}, {"fermi_level": "mid-gap", "reaction": "Al_Si(-1) + Al_Si(-1) → Al_Si–Al_Si(-2)", "binding_eV": {"HSE06": -0.74}}, {"fermi_level": "the conduction band's bottom", "reaction": "Al_Si(-1) + Al_Si(-1) → Al_Si–Al_Si(-2)", "binding_eV": {"HSE06": -0.74}}], "between_neutral_defects_in_HSE06": {"binding_eV": {"HSE06": 0.2}, "with_their_carriers_in_the_crystal": []}, "further_apart_in_r2SCAN": {"charge": -2, "about": "Some pairings beyond nearest neighbours, on the nearest pair's kinds of site, each relaxed once at its spin, with no search. A negative energy means that it's bound more strongly.", "pairings": [{"sites_apart_Å": 3.89, "energy_above_the_nearest_pair_eV": {"r2SCAN": -0.34}}]}}, "stable_charges_in_HSE06": [0, -1, -2], "charge_transition_levels": [{"transition": "(0/-1)", "above_valence_band_eV": {"HSE06": 0.53, "PBE0": 0.9}, "below_conduction_band_in_HSE06_eV": 5.25}, {"transition": "(-1/-2)", "above_valence_band_eV": {"HSE06": 1.6, "PBE0": 1.98, "r2SCAN": 1.08, "r2SCAN_in_the_large_cell": 1.09}, "below_conduction_band_in_HSE06_eV": 4.18}], "parts_alone": {"Al_Si": {"stable_charges_in_HSE06": [0, -1], "charge_transition_levels": [{"transition": "(0/-1)", "above_valence_band_eV": {"HSE06": 0.59, "PBE0": 0.97, "r2SCAN": 0.18, "r2SCAN_in_the_large_cell": 0.17}, "below_conduction_band_in_HSE06_eV": 5.18}]}}, "states": [{"method": "HSE06", "charge": 1, "stable_for_fermi_levels_eV": null, "net_spin_μB": 3, "structure": "One Al lies on a 4-fold site of Si, with 4 N at 1.80 to 1.88 Å. One Al lies on a 4-fold site of Si, with 4 N at 1.80 to 1.87 Å. Those two atoms are 3.16 Å apart. Its largest moments, in μB, are 0.73 on N, 0.65 on N and 0.63 on N.", "energy_eV": {"HSE06": 200.616}, "of_which_Kumagai_Oba_correction_eV": 0.159}, {"method": "HSE06", "charge": 0, "stable_for_fermi_levels_eV": [0.0, 0.53], "net_spin_μB": 0, "structure": "One Al lies on a 4-fold site of Si, with 4 N at 1.80 to 1.98 Å. One Al lies on a 4-fold site of Si, with 4 N at 1.80 to 1.98 Å. Those two atoms are 3.14 Å apart. Of the host's other atoms, these have drawn together: N–N from 2.91 to 1.59 Å.", "energy_eV": {"HSE06": 200.188}, "of_which_Kumagai_Oba_correction_eV": 0, "nearest_atoms": ["Al -0.60 1.45 0.00", "Al 0.60 -1.45 0.00", "N -0.26 -2.00 -1.48", "N -0.66 2.47 -1.49", "N -1.99 0.28 0.05", "N 2.29 -2.10 0.05", "N -0.53 2.37 1.56", "N -0.24 -1.87 1.56", "N 0.92 0.38 -0.68"], "next_state_found": {"method": "HSE06", "higher_by_eV": {"HSE06": 0.28}, "net_spin_μB": 2, "structure": "One Al lies on a 4-fold site of Si, with 4 N at 1.82 to 1.86 Å. One Al lies on a 4-fold site of Si, with 4 N at 1.82 to 1.86 Å. Those two atoms are 3.15 Å apart. Its largest moments, in μB, are 0.74 on N."}}, {"method": "HSE06", "charge": -1, "stable_for_fermi_levels_eV": [0.53, 1.6], "net_spin_μB": 1, "structure": "One Al lies on a 4-fold site of Si, with 4 N at 1.82 to 1.87 Å. One Al lies on a 4-fold site of Si, with 4 N at 1.82 to 1.87 Å. Those two atoms are 3.16 Å apart. Its largest moments, in μB, are 0.75 on N.", "energy_eV": {"HSE06": 200.714}, "of_which_Kumagai_Oba_correction_eV": 0.224, "nearest_atoms": ["Al -0.60 1.46 0.00", "Al 0.60 -1.46 0.00", "N -0.58 2.41 -1.55", "N -0.57 2.41 1.55", "N -0.24 -1.91 -1.54", "N -2.01 0.31 0.00", "N -0.24 -1.91 1.54", "N 2.29 -2.14 0.00", "N 0.92 0.38 0.00"], "next_state_found": {"method": "HSE06", "higher_by_eV": {"HSE06": 0.45}, "net_spin_μB": 1, "structure": "One Al lies on a 4-fold site of Si, with 4 N at 1.81 to 1.88 Å. One Al lies on a 4-fold site of Si, with 4 N at 1.81 to 1.87 Å. Those two atoms are 3.21 Å apart. Its largest moments, in μB, are 0.76 on N."}}, {"method": "HSE06", "charge": -2, "stable_for_fermi_levels_eV": [1.6, 5.78], "net_spin_μB": 0, "structure": "One Al lies on a 4-fold site of Si, with 4 N at 1.78 to 1.85 Å. One Al lies on a 4-fold site of Si, with 4 N at 1.79 to 1.85 Å. Those two atoms are 3.06 Å apart.", "energy_eV": {"HSE06": 202.31}, "of_which_Kumagai_Oba_correction_eV": 0.876, "nearest_atoms": ["Al -0.12 1.34 -0.73", "Al 0.12 -1.34 0.73", "N 0.10 -0.43 -0.81", "N 1.58 2.04 -0.71", "N 1.56 -2.48 0.76", "N -1.36 -2.45 0.74", "N -0.98 1.84 -2.28", "N 0.09 -0.36 2.29", "N -0.97 1.81 0.84"]}, {"method": "HSE06", "charge": -3, "stable_for_fermi_levels_eV": null, "net_spin_μB": 1, "structure": "One Al lies on a 4-fold site of Si, with 4 N at 1.78 to 1.85 Å. One Al lies on a 4-fold site of Si, with 4 N at 1.78 to 1.85 Å. Those two atoms are 2.91 Å apart. Its largest moments, in μB, are 0.24 on Si and 0.22 on Si.", "energy_eV": {"HSE06": 209.009}, "of_which_Kumagai_Oba_correction_eV": 1.844}, {"method": "HSE06", "charge": -4, "stable_for_fermi_levels_eV": null, "net_spin_μB": 0, "structure": "One Al lies on a 4-fold site of Si, with 4 N at 1.79 to 1.85 Å. One Al lies on a 4-fold site of Si, with 4 N at 1.80 to 1.86 Å. Those two atoms are 3.07 Å apart. Of the host's other atoms, these have drawn together: Si–Si from 2.91 to 2.38 Å, Si–Si from 3.05 to 2.54 Å and Si–Si from 3.05 to 2.54 Å.", "energy_eV": {"HSE06": 214.979}, "of_which_Kumagai_Oba_correction_eV": 3.264}], "search": {"charges_tried": [-4, -3, -2, -1, 0, 1, 2], "r2SCAN_relaxations_in_the_small_cell": 455, "r2SCAN_relaxations_in_the_main_cell": 30, "HSE06_relaxations": 27}, "host_crystal": {"lattice": "relaxed in r²SCAN", "primitive_cell_Å": ["0.0000 0.0000 -2.9056", "3.8027 -6.5865 0.0000", "-7.6055 0.0000 0.0000"], "atoms_Å": ["Si -4.0126 -3.9121 -2.1792", "Si 0.2099 -2.6744 -0.7264", "Si 1.3817 -5.4311 -0.7264", "Si -5.1844 -1.1554 -2.1792", "Si -2.2112 -1.5190 -2.1792", "Si -1.5916 -5.0676 -0.7264", "N -3.8027 -2.1955 -2.1792", "N 0.0000 -4.3910 -0.7264", "N -2.4278 -4.6168 -2.1792", "N -1.3750 -1.9697 -0.7264", "N -4.8211 -4.4109 -0.7264", "N 1.0184 -2.1756 -2.1792", "N 1.4094 -6.3806 -2.1792", "N -5.2121 -0.2059 -0.7264"], "static_permittivity_in_r2SCAN_xx_yy_zz": [7.7, 7.7, 7.7], "supercells": {"small": {"atoms": 84, "nearest_image_Å": 9.6}, "main": {"atoms": 168, "nearest_image_Å": 13.2, "matrix": [[0, 2, 1], [0, 1, -1], [-4, -1, 0]], "k_point": [0.105, -0.188, -0.292]}, "large": {"atoms": 336, "nearest_image_Å": 16.3}}}, "run_times": ["search of many r²SCAN relaxations, four at a time, in the small cell, 9 runs (84 atoms): 586 to 1,528 s each on 16 vCPUs (AMD EPYC).", "r²SCAN relaxation, in the main cell, 32 runs: 37 to 321 s each on 8 vCPUs (AMD EPYC, Intel Xeon).", "HSE06 band edges, in the primitive cell (14 atoms): 13 s on 32 vCPUs (AMD EPYC).", "r²SCAN band edges, in the primitive cell, 2 runs (14 atoms): 4 to 16 s each on 32 vCPUs (AMD EPYC).", "HSE06 relaxation, in the main cell, 28 runs: 5 to 15 s each on one H100.", "r²SCAN relaxation, in the large cell: 35 s on 32 vCPUs (AMD EPYC).", "r²SCAN relaxation, in the large cell, 3 runs: 5 to 7 s each on one H100.", "PBE0 relaxation, in the main cell, 4 runs: 5 to 9 s each on one H100.", "PBE0 band edges, in the primitive cell (14 atoms): 11 s on 32 vCPUs (AMD EPYC)."]}